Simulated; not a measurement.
{"formula": "HfMn6Ga6", "space_group": "Imm2", "property": "orbital make-up of the electronic states", "method": {"name": "r²SCAN, with Löwdin's projections of the states", "program": "our DFT code", "known_error": "In our tests on 61 crystals, our DFT code and VASP agreed within 0.05 eV on a centre and 1 point on a share nine times in ten, but another choice of orbitals often changes a share by 10 to 60% of itself, and typically moves a centre by 0.1 eV, or by 0.3 for an early metal's d and 0.7 for a metal's p."}, "notes": ["Our DFT code projects the states on free atoms' orbitals, made orthogonal by Löwdin's method, and our own script averages over energy, so counts and shares are approximate.", "A shell's centre is the mean energy of the middle 80% of its filled states, over all its element's atoms, and its marks are the means around their 10% and 90% points. Its count includes its share of the bonds, so a formally empty shell has one too.", "Energies are from the Fermi level, and states are counted down to −12 eV, or −17 for Hf 5d, Ga 4s and Ga 4p. A shell may have gaps between its marks, so its centre is a mean and needn't be a level. Weight in a distant band can pull a mark far out, and the centre too.", "Densities of states are of both spins, and are converged to about 5%, except beside narrow peaks and in dips. Those at the Fermi level are averaged over about 0.1 eV, so beside a steep edge they take in its tail.", "The rest of the states lies in shells that aren't named, such as most elements' outer s, or in no orbital, as between the atoms. Most metals' empty p shells aren't projected on, so their neighbours' counts and shares take in part of that weight.", "These states are calculated without spin–orbit coupling, which would split Hf 5d.", "The remaining notes are on the crystal's structure and ground state.", "r²SCAN can give a metal moments that are too large, or that the real one lacks, and can choose the wrong order.", "r²SCAN's large moments on Mn made several metals' volumes over 5% too large in our tests."], "values": {"filled_shells": {"Hf 5d": {"electrons_per_atom": 3.1, "centre_eV": -2.5, "lower_mark_eV": -6.5, "upper_mark_eV": -0.5}, "Mn 3d": {"electrons_per_atom": 5.7, "centre_eV": -2.78, "lower_mark_eV": -4.4, "upper_mark_eV": -0.8}, "Ga 4s": {"electrons_per_atom": 1.2, "centre_eV": -6.68, "lower_mark_eV": -9.7, "upper_mark_eV": -2.2}, "Ga 4p": {"electrons_per_atom": 2.4, "centre_eV": -3.45, "lower_mark_eV": -7.8, "upper_mark_eV": -0.8}}, "states_at_the_fermi_level_per_eV_per_atom": 0.38, "mean_states_per_eV_per_atom_in_ranges_from_the_fermi_level": {"−1.5 to 0 eV": 0.61, "−0.3 to 0 eV": 0.57, "0 to 0.3 eV": 0.35, "0 to 1.5 eV": 0.73}, "shares_at_the_fermi_level_percent": {"Mn 3d": 57, "Ga 4p": 23, "Hf 5d": 12, "Ga 4s": 4, "the rest": 5}, "states_at_the_fermi_level_per_eV_per_atom_of_its_element": {"Hf 5d": 0.57, "Mn 3d": 0.46, "Ga 4s": 0.03, "Ga 4p": 0.19}}, "structure": {"cell": {"a": 8.464, "b": 8.907, "c": 5.165}, "sites": [["Hf", "2a", 0, 0, 0], ["Mn", "4c", 0.2465, 0, 0.4919], ["Mn", "8e", 0.2451, 0.2533, 0.2269], ["Ga", "4c", 0.3404, 0, 0.0075], ["Ga", "4d", 0, 0.1643, 0.4866], ["Ga", "4d", 0, 0.3434, 0.9574]], "relaxed_in": "r²SCAN", "starting_structure": "a calculated one from the Open Quantum Materials Database"}, "ground_state": {"method": "r²SCAN", "program": "our DFT code", "energy_above_hull_meV_per_atom": 49, "magnetic_order": "antiferromagnetic"}, "notes_on_the_results": {"notes": ["Within 1.5 eV of the Fermi level the density of states, per eV and atom and averaged over about 0.1 eV, is highest (0.98) at +1.00 eV. Within 1.5 eV of the Fermi level it is lowest (0.36) at +0.05 eV.", "The remaining notes are on the crystal's structure and ground state.", "The crystal's relaxation began in space group Immm with 13 atoms in the primitive cell, and didn't keep that symmetry."]}, "run_times": {"this_property": ["Our DFT code, r²SCAN single point with density of states (26 atoms, 140 k-points, 832-point k-mesh for the density of states, spin-polarised): 7.0 min on 16 vCPUs (AMD EPYC)."]}}